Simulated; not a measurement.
{"formula": "Ag2Au5Al2", "space_group": "C2/m", "property": "Mössbauer parameters", "of": {"nucleus": "197Au"}, "method": {"name": "r²SCAN", "program": "dft", "known_error": "Those of linear gold(I) were 11 to 38% too small, and those of square-planar gold(III) up to 1.9 mm/s off, most of all where the measured one is near zero."}, "notes": ["Spin–orbit coupling is left out, which can move the gradients at and beside Au. In our tests it moved some heavy elements' by next to nothing, and Bi's in Bi₂Se₃ by over half.", "The line was fitted to shifts from −1.47 to +2.45 mm/s, so one outside that range may be further off."], "caution": "Some of these results are doubtful; see the notes after them.", "structure": {"cell": {"a": 13.959, "b": 4.32, "c": 5.481, "beta": 109.74}, "sites": [["Ag", "4i", 0.2115, 0, 0.3007], ["Au", "2a", 0, 0, 0], ["Au", "4i", 0.1604, 0, 0.7571], ["Au", "4i", 0.4213, 0, 0.6111], ["Al", "4i", 0.3869, 0, 0.0564]], "relaxed_in": "r²SCAN", "starting_structure": "a calculated one from the Alexandria database"}, "values": {"sites": {"Au1": {"isomer_shift_mm_per_s": null, "quadrupole_splitting_mm_per_s": -0.94, "Vzz_1e21_V_per_m2": -8.46, "asymmetry": 0.52, "Vzz_axis": "at 57° to its shortest bond (to Al)"}, "Au2": {"isomer_shift_mm_per_s": null, "quadrupole_splitting_mm_per_s": 1.37, "Vzz_1e21_V_per_m2": 12.5, "asymmetry": 0.42, "Vzz_axis": "at 84° to its shortest bond (to Al)"}, "Au3": {"isomer_shift_mm_per_s": null, "quadrupole_splitting_mm_per_s": -0.31, "Vzz_1e21_V_per_m2": -2.87, "asymmetry": 0.22, "Vzz_axis": "at 49° to its shortest bond (to Al)"}}}, "ground_state": {"method": "r²SCAN", "program": "dft", "energy_above_hull_meV_per_atom": 32, "magnetic_order": "none"}, "notes_on_the_results": {"notes": ["The parameters are for atoms at rest. Velocities are for the γ ray of 77.3 keV. The splitting has the sign of eQVzz, for the ground level's tabulated quadrupole moment Q of +547 mb (Stone, IAEA, INDC(NDS)-0833, 2021). A site's number counts its element's sites in the structure's order.", "At Au1 the isomer shift comes out as +1.01 mm/s.", "At Au2 the isomer shift comes out as +2.70 mm/s.", "At Au3 the isomer shift comes out as +1.79 mm/s.", "At Au3, a coarser mesh of k-points changes the quadrupole splitting by 0.02 mm/s.", "By Löwdin's projections in the DFT code, Au1's d orbitals hold 9.69 electrons, and dxy + dx²−y² − (dxz + dyz)/2 − dz² is +0.01, with z along the axis of Vzz; Au2's d orbitals hold 9.70 electrons, and dxy + dx²−y² − (dxz + dyz)/2 − dz² is −0.07, with z along the axis of Vzz; Au3's d orbitals hold 9.70 electrons, and dxy + dx²−y² − (dxz + dyz)/2 − dz² is +0.05, with z along the axis of Vzz. These counts move charge from anions to cations, so they compare only between sites with like neighbours, and to about 0.03 electron. A positive imbalance makes Vzz more positive, but uneven p orbitals, which aren't counted, often outweigh it.", "The isomer shift is against a source in Pt, from the density at the nucleus by a straight line that is fitted to the measured shifts of 12 sites. It misses those by nearly a fifth of their range, so the shift isn't given as a value."]}, "run_times": {"this_property": ["r²SCAN single point with electric field gradients (9 atoms, 2,880 k-points): 86 s on 16 vCPUs (Intel Xeon).", "r²SCAN single point with electric field gradients on a coarser k-mesh as a check (9 atoms, 1,296 k-points): 2.5 min on 4 vCPUs (Intel Xeon).", "r²SCAN single point (9 atoms, 576 k-points): 14 s on 16 vCPUs (AMD EPYC).", "Together these used 37 vCPU-minutes."]}}